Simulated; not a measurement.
{"formula": "Cs3HIF", "space_group": "P2_1/m", "property": "effective masses", "method": {"name": "r²SCAN+rVV10 without spin–orbit coupling or phonons, as the bare bands' conductivity masses, averaged over each edge's carriers at 300 K", "program": "The DFT code and BoltzTraP2 26.3.1", "known_error": "We have no test on bands as narrow as its holes', whose masses depend strongly on the functional, and whose real carriers often hop as small polarons, while in our tests the electrons' masses of 12 semiconductors were 8% off HSE06's."}, "notes": ["A carrier's mass is the harmonic mean over directions.", "The distance to the next band is the least at one k-point, among the states within 0.1 eV of the edge.", "Values are capped at 50 mₑ. A heavier mass is only rough, and the interpolation's noise can make it far too light.", "Coordinates of k are in the reciprocal axes of the conventional cell.", "The remaining notes are on the crystal's structure and ground state.", "The gap in r²SCAN+rVV10 is typically 20 to 30% too narrow, by our tests."], "structure": {"cell": {"a": 8.912, "b": 5.141, "c": 10.702, "beta": 113.12}, "sites": [["Cs", "2e", 0.0079, 0.25, 0.1869], ["Cs", "2e", 0.3978, 0.25, 0.1226], ["Cs", "2e", 0.6949, 0.25, 0.5466], ["H", "2e", 0.8221, 0.25, 0.8831], ["I", "2e", 0.2476, 0.25, 0.7169], ["F", "2e", 0.355, 0.25, 0.3628]], "relaxed_in": "r²SCAN+rVV10", "starting_structure": "a calculated one from the Alexandria database"}, "values": {"electron_mass_mₑ": 1.2, "electron_masses_by_direction_mₑ": {"along b": 0.81, "at 4° from [101]": 0.9, "at 7° from [10−1]": 4.8}, "electron_density_of_states_mass_mₑ": 1.9, "effective_density_of_conduction_states_at_300_K_per_cm3": 6.4e+19, "conduction_bottom_at": "near k = (0.23, 0, −0.2)", "distance_to_the_next_conduction_band_eV": 0.05, "hole_mass_mₑ": 15, "hole_masses_by_direction_mₑ": {"along b": 6.1, "along [101]": "over 50", "at 11° from [10−1]": "over 50"}, "hole_density_of_states_mass_mₑ": 16, "effective_density_of_valence_states_at_300_K_per_cm3": 1.7e+21, "valence_top_at": "near k = (0, 0.33, 0.5)", "distance_to_the_next_valence_band_eV": 0.0}, "ground_state": {"method": "r²SCAN+rVV10", "program": "dft", "energy_above_hull_meV_per_atom": 38, "magnetic_order": "none"}, "notes_on_the_results": {"notes": ["Holes, whose edge lies at a point near k = (0, 0.33, 0.5): 6.12 mₑ along b, 50 along [101] and 88 at 11° from [10−1], with a harmonic mean of 15.4. Their density-of-states mass, with all bands and valleys, is 16.4 mₑ. At the edge's own wavevector, the next band lies 0.10 eV lower. Among the states within 0.1 eV of the edge, that vertical distance falls to zero.", "The remaining notes are on the crystal's structure and ground state.", "Started from a learned potential's guess instead, DFT relaxes the crystal into another form, with space group P2_1/m and 36.59 Å³ per atom, which is 4 meV per atom lower."]}, "run_times": {"this_property": ["r²SCAN+rVV10 single point with band energies, 5 runs (12 atoms, 24 k-points): from 9 s (bands at 39 k-points) to 35 s (bands at 320 k-points) on 16 vCPUs (Intel Xeon), summing to 2.2 min.", "r²SCAN+rVV10 single point with band energies (12 atoms, 24 k-points, bands at 2 k-points): 20 s on 4 vCPUs (Intel Xeon).", "BoltzTraP2, band interpolation and Boltzmann transport (12 atoms, 5 bands, 515 irreducible k-points): 4 s on 4 vCPUs (AMD EPYC).", "Together these used 38 vCPU-minutes."]}}